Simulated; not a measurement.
{"step": "AlH(acac)* → AlH* + acac*", "abbreviations": {"acac": "acetylacetonate, C5H7O2"}, "face": "CoAl(110)", "about": "Part of a network of reactions for the thermal atomic layer deposition of CoAl on itself. The slab was cut from the crystal at rev-vdW-DF2's lattice (a = 2.839 Å), and is 6.2 Å thick, with its lowest 50% of atoms held and Al and Co outermost. It's the face that NiAl and RhAl have lowest in rev-vdW-DF2, and its surface energy is 5% above that of CoAl's own lowest, (210), at the middle of the film's range of chemical potentials. In rev-vdW-DF2's tests of this slab with Cl, CO and an adatom, a finer k-mesh than the energies' moved an energy of adsorption by up to 0.02 eV (0.8%), a wider cell (where the site was the same) by 0.006 eV (0.3%), and more held layers by 0.04 eV (1.9%), where the percentages are of those energies' mean size. The clean slab has no moment in rev-vdW-DF2, but r²SCAN+rVV10 has a magnetic state that is 41 meV an atom lower, which isn't used.", "method": "Plane-wave PAW DFT in our DFT code. rev-vdW-DF2 made the structures and vibrations, from starts that learned potentials proposed, and r²SCAN+rVV10, optB88-vdW and RPBE are single points on those structures. optB88-vdW is close kin to rev-vdW-DF2, so their agreement shows little, and RPBE has no dispersion, so it binds large fragments too weakly. A star marks what is adsorbed. Each fragment is alone in its cell on a clean face, where a film that grows is crowded and rough. Energies are electronic, with no zero-point energy unless they say so. The slab is Al32Co32, with its lowest 32 atoms held, in a cell of 0.91 nm² by 25 Å, with a dipole correction. Its k-mesh is 2×2 shifted for structures and 3×3 shifted for energies, which are extrapolated from a Gaussian smearing of 0.2 eV. Each energy had a search for lower electronic states. rev-vdW-DF2's also tested for a magnet, and the other methods have spin only where it found one. Wavenumbers are with the slab held still, so by the reduced mass the stretch of a bond to one of its atoms is too low, by up to about half where that atom is much the lighter. Reactants and products are each at their lowest found, and apart, from runs that aren't among those timed here. Atoms count as bonded within 1.22 times the sum of their covalent radii plus 0.1 Å, and hollows of different stacking aren't told apart.", "search": "The learned potential PET-MAD began 64 scans, and refined the lowest, which it also tried at 24 other places. Another learned potential climbed from 32 copies of the lowest tops. DFT tried 3 of the lowest paths, and a lower one may exist. Moves between sites and conformers are taken to be faster than the step. One calculator jumped between all these structures, which is the likely cause of any warning on its trajectory's energy.", "known_errors": ["Against 15 barriers of small molecules on Ru, Rh, Ir and NiAl, derived from measurements (three are those of functionals that match molecular beams, one of them RPBE), the mean absolute error was 0.41 eV (46% of the mean size) in rev-vdW-DF2, 0.50 (55%) in r²SCAN+rVV10, 0.35 (39%) in optB88-vdW and 0.16 (18%) in RPBE. On average rev-vdW-DF2 put the 7 from the gas 0.56 eV (77%) too low, the 5 splittings on the surface 0.29 eV (31%) too low and the 3 recombinations 0.28 eV (22%) too high. In rev-vdW-DF2, 29 differences between them of over 0.2 eV (0.87 on average) were 58% off, and 86% had the right sign. So rev-vdW-DF2 missed our pass mark (0.2 eV and 25%, with differences under 50% off and 85% right in sign). RPBE met it. Trends between faces are barely tested. No measured case had a halogen, a precursor or a large ligand, or was on Mo or a silicide.", "In all 26 whole reactions that were checked against tabulated enthalpies (of metal halides, carbonyls and RuO₄), all four methods put the way from the gaseous precursor to the film too far uphill, by a mean 1.6 to 1.9 eV a molecule (47% to 57% of the mean size). Their spread doesn't show this error, and how it's shared among the steps is unknown.", "A random 162 steps were searched again on PET-MAD alone, about three times as hard and from another seed. In rev-vdW-DF2 its top was over 0.1 eV lower (about 14% of a typical barrier) in 24, and that much higher in 11. Only 10 of the lower ones were converged saddles that lead to the products, and those were at most 0.5 eV lower.", "As a test of the program alone, VASP made r²SCAN+rVV10 single points on the same structures for 1099 steps of smaller fragments without spin. Its barriers differed from our DFT code's by a mean 0.004 eV (0.6% of their mean size), and by at most 0.03."], "outcome": "The top is a saddle that was converged on DFT's forces, with a negative curvature along its mode. DFT relaxations from its two sides gave the structures before and after it. Those could stop at 0.05 eV/Å, so either may be a shelf and no true minimum.", "top_above_the_reactants_eV": {"rev-vdW-DF2": 1.99, "r²SCAN+rVV10": 2.02, "optB88-vdW": 1.98, "RPBE": 2.92, "range": "0.94 eV, 42% of their mean size (0.04 eV without RPBE)"}, "reaction_energy_eV": {"rev-vdW-DF2": 1.03, "r²SCAN+rVV10": 1.01, "optB88-vdW": 1.16, "RPBE": 2.05, "range": "1.04 eV, 79% of their mean size (0.15 eV without RPBE)", "signs": "agree"}, "rates": {"about": "By transition-state theory, at kT/h over the highest in free energy of the top and the two sides, with no tunnelling, diffusion or count of equivalent paths. Where two fragments meet, a constant is per site, and is to be multiplied by both coverages. The adsorbate's atoms vibrate harmonically on a rigid slab, with imaginary modes and those under 50 cm⁻¹ raised to that, which understates the entropy of what is loosely bound.", "°C": [200, 300, 400], "forward": {"rev-vdW-DF2_zero_point_change_to_the_top_eV": -0.07, "rev-vdW-DF2_prefactor_over_the_top_at_300_°C_per_s": "5.8e+11", "log10_rate_constant_per_s": {"rev-vdW-DF2": [-8.7, -5.1, -2.6], "r²SCAN+rVV10": [-9.0, -5.4, -2.8], "optB88-vdW": [-8.6, -5.0, -2.5], "RPBE": [-18.7, -13.3, -9.6], "range": [10.1, 8.3, 7.1], "range_without_RPBE": [0.4, 0.4, 0.3]}}, "backward": {"rev-vdW-DF2_zero_point_change_to_the_top_eV": 0.01, "rev-vdW-DF2_prefactor_over_the_top_at_300_°C_per_s": "5.3e+13", "log10_rate_constant_per_s": {"rev-vdW-DF2": [3.3, 5.2, 6.5], "r²SCAN+rVV10": [2.8, 4.8, 6.1], "optB88-vdW": [4.9, 6.4, 7.6], "RPBE": [4.3, 6.0, 7.2], "range": [2.1, 1.6, 1.5], "range_without_RPBE": [2.1, 1.6, 1.5]}}}, "in_rev-vdW-DF2": {"apart": {"AlH(acac)*": "Al to 2 Al and 2 Co; H to 1 Co", "AlH*": "Al to 2 Al and 2 Co", "acac*": "C to 1 Co (×2); O to 1 Al and 1 Co (×2); C to 1 Al and 1 Co"}, "along_the_path": {"before": {"eV_against_the_top_on_the_structures_mesh": -0.09, "parting_Al1–C8_Å": 2.38, "bonded": "Al to 2 Al and 2 Co; C to 1 Co; O to 1 Al and 2 Co; O to 1 Al and 1 Co"}, "top": {"eV_against_the_top_on_the_structures_mesh": 0.0, "parting_Al1–C8_Å": 2.79, "bonded": "Al to 2 Al and 2 Co; O to 1 Al and 2 Co; O to 1 Al and 1 Co"}, "after": {"eV_against_the_top_on_the_structures_mesh": -0.45, "parting_Al1–C8_Å": 3.97, "bonded": "Al to 2 Al and 2 Co; O to 1 Al and 1 Co (×2)"}}, "at_the_top": {"bonds_to_the_slab_Å": {"Al1–Co(s)": [2.28, 2.54], "Al1–Al(s)": [2.77, 2.93], "O7–Al(s)": [1.9], "O7–Co(s)": [2.02, 2.16], "O15–Al(s)": [1.94], "O15–Co(s)": [1.98]}, "own_bonds_Å": {"C2–C6": 1.49, "C6–O7": 1.35, "C6–C8": 1.42, "C8–C10": 1.39, "C10–C11": 1.49, "C10–O15": 1.32, "Al1–H16": 1.6}, "bader_charge_e": -0.51, "bader_charges_e": {"Al1": 1.53, "C2": 0.03, "C6": 0.47, "O7": -1.29, "C8": -0.09, "C10": 0.62, "C11": 0.02, "O15": -1.31}, "work_function_eV": {"clean": 5.0, "with_it": 3.77}, "d_band_centre_of_the_bonded_atoms_when_clean_eV": -0.72, "largest_move_of_a_slab_atom_Å": 0.18, "wavenumbers_cm-1": "84i 64 102 112 121 133 154 161 180 193 201 224 301 304 365 409 440 456 524 540 582 645 786 873 928 970 993 999 1005 1142 1245 1273 1336 1349 1356 1401 1406 1409 1429 1505 1814 2880 2905 2956 2959 3035 3041 3123", "structure_Å": "Al1 0.00 0.00 1.84; C2 -2.39 -2.20 3.15; H3 -3.15 -1.76 2.50; H4 -2.80 -3.15 3.55; H5 -2.20 -1.52 3.99; C6 -1.12 -2.49 2.42; O7 -1.24 -3.15 1.25; C8 0.13 -2.49 3.10; H9 0.13 -2.06 4.11; C10 1.32 -3.02 2.62; C11 2.62 -2.96 3.33; H12 3.33 -2.36 2.74; H13 2.52 -2.53 4.34; H14 3.05 -3.97 3.41; O15 1.33 -3.58 1.42; H16 -0.24 0.36 3.38; Al(s) -1.81 0.87 -0.07; Al(s) 1.59 -1.43 -0.16; Co(s) 0.71 0.83 -0.16; Co(s) -0.95 -1.44 -0.03; Al(s) 0.02 -3.88 0.03; Co(s) -2.62 -3.65 -0.15; Co(s) 2.48 -3.86 -0.16"}}, "run_times": ["a search for a fragment's poses with the learned potential PET-MAD (80 atoms): 1,042 s on 16 vCPUs (AMD EPYC).", "a search for a step's saddles with the learned potential PET-MAD (80 atoms): 3,280 s on 16 vCPUs (Intel Xeon).", "rev-vdW-DF2 search for a saddle and its ends in our DFT code, with the learned potential PET-MAD choosing the steps, 2 runs (80 atoms): 328 to 9,368 s each on 16 vCPUs (AMD EPYC, Intel Xeon).", "rev-vdW-DF2 relaxation of a slab in our DFT code (64 atoms): 17 s on 16 vCPUs (AMD EPYC).", "rev-vdW-DF2 single point on a slab in our DFT code, with a search for lower electronic states, 3 runs (64 to 80 atoms): 11 to 546 s each on 16 vCPUs (AMD EPYC).", "r²SCAN+rVV10 single point on a slab in our DFT code, with a search for lower electronic states, 2 runs (64 to 80 atoms): 66 to 132 s each on 16 vCPUs (AMD EPYC, Intel Xeon).", "optB88-vdW single point on a slab in our DFT code, with a search for lower electronic states, 2 runs (64 to 80 atoms): 23 to 95 s each on 16 vCPUs (AMD EPYC, Intel Xeon).", "RPBE single point on a slab in our DFT code, with a search for lower electronic states, 2 runs (64 to 80 atoms): 18 to 63 s each on 16 vCPUs (AMD EPYC, Intel Xeon).", "searches for saddles and their ends with a learned potential, and not DFT (80 atoms): 10 s on one shared H100.", "rev-vdW-DF2 force constants of an adsorbate by finite differences in our DFT code, 3 runs (80 atoms): 265 to 645 s each on 16 vCPUs (AMD EPYC, Intel Xeon)."]}